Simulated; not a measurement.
{"what": "Modifying a surface, as before an etch: added N, on bare Ge(100), with buckled dimers (p(2×2))", "coverage": "8 N atoms in the cell, which is 6.3 per nm², or 1 for each (1×1) cell of the unreconstructed face", "series": "The coverage changes, through 2, 4, 8, 12 and 16 in the cell.", "method": "Plane-wave PAW DFT in our DFT code, with a smooth cutoff centred on 570 eV, a Γ-centred 3×3 mesh, a dipole correction, and Gaussian smearing of 0.02 eV, extrapolated to zero. Slabs and gases were relaxed in r²SCAN+rVV10. RPBE, rev-vdW-DF2 and HSE06 are single points on the r²SCAN+rVV10 structures and lattice, and of those only rev-vdW-DF2 has dispersion. The cell keeps the untreated lattice, so a modified layer can be strained. Energies have no zero-point, thermal or spin–orbit terms, and none is a barrier. Each slab's energy had a search for lower electronic states, spin-polarised ones included (a lighter one in HSE06). Each gas is the lowest of a few shapes, in each functional's own lowest spin, which needn't be the measured ground state.", "starting_surface": "Ge₅₆H₁₆, over 128.0 Å². The slab was cut from the bulk crystal, with 7 atomic layers and an H-capped back. The lowest 2 layers and their H are held. The p(2×2) buckling stands in for the real face's closely related c(4×2).", "search": "Basin hopping with short anneals, on the learned potentials PET-MAD-XS and PET-MAD-S (1.6), which have no spin, tried 9,219 structures, with the added atoms on the surface, in its bonds and beneath it. From the lowest, 400 more were tried on another learned potential. The lowest structures on like materials, at a neighbouring coverage (after a further search) and with other added elements were also tried here, first on a learned potential. The structure shown was missed by this coverage's own search, and found by a further search from a neighbouring coverage's lowest. The surface's own atoms could move, but none was added or lost. A structure didn't count if a molecule had come off, if two like added atoms had bonded, if one lay among the held atoms, or if it stood over 6 Å above the starting top. DFT calculated 21 of them and relaxed 15, with PET-MAD-S choosing the optimiser's steps. The lowest in this cell needn't be the real surface's form, nor one that it can reach.", "known_errors": "This kind's check against measurements passed for structures, and missed for energies and levels. In r²SCAN+rVV10, 25 bond lengths of adatoms on metals, Si and Ge were off by a mean 1.3% (0.03 Å), and the commonest site was right in all 30 layers, though for I on Ni(100) the lowest structure was a rebuilt one, and not the measured overlayer. It overbound H, O, Cl and I on metals by a mean 12% of the bond to the free atom (0.41 eV in 14 cases, against a mark of 8%), and by 28% in the four with a halogen. On those 14, rev-vdW-DF2 erred by 12% and RPBE by 5%. They take the lowest calculated coverage, which can be below the measured one. In r²SCAN+rVV10, eight changes of a work function, ionisation energy or electron affinity were off by a mean 38% (0.51 eV, against a mark of 25%), and 11 of 12 measured signs were right. The largest error was 87% (2.6 eV), for O on diamond, where the search found a rebuilt layer that the real surface needn't have. No binding energy was checked on a semiconductor. Against nine measured enthalpies of reactions among main-group gases, the bare electronic energies were off by a mean 2% (0.16 eV) in r²SCAN+rVV10, 8% in RPBE, 5% in rev-vdW-DF2 and 2% in HSE06. Against four of tungsten's fluorides, which also lack spin–orbit coupling, r²SCAN+rVV10 overbound by a mean 7% (0.9 eV). Removal energies haven't been checked against measurements, and aren't etch rates. They can jump by several eV between coverages, with how well the hole heals. Of about 1,600 whose remaining atoms another calculation also reached, a fifth were over 10% lower with the rest in its lowest known form. RPBE's removal energies can be far below the others'. In one test each on Si, TiN and HfO₂, relaxing the slabs in RPBE at its own volume raised them by 1, 5 and 19% (up to 0.65 eV), which closed under a fifth of that difference. A second search, twice as hard and from another seed, ended over 0.05 eV a cell above or below the first in 3 of 78 plain overlayers, and in 33 of 76 rebuilt layers. Those 33 differed by a median 3% of the mean reaction energy (0.04 eV), and four by over 10%. On the same structures and one k-point, VASP differed from our DFT code by a mean 0.7% in both 173 reaction energies (0.01 eV) and 100 removal energies (0.03 eV). Lower structures can still have been missed. A rebuilt layer's shift of levels depends on the structure that its search ended in, which all the methods share. In 76 such layers a second search moved it by a mean 22% (0.24 eV) in r²SCAN+rVV10, and by up to 2 eV, with a change of sign. It moved 78 plain overlayers' shifts by a mean 4%, and seven of those by 0.05 to 0.5 eV.", "lowest_structure_in_r²SCAN+rVV10": "Back bonds broken in the cell: 17. Added atoms that lie beneath a neighbour: 8. Atoms other than H, N, O, S and halogens that lie over 1.2 Å from the starting places that they best match: 9 Ge (up to 3.7 Å; 1 lifted by over 1.5 Å, and at most 1.6). With so many moved, another matching of the atoms could give far fewer broken and new bonds. New bonds among the surface's own atoms: 5 Ge–Ge.", "reaction_energies_eV (negative is downhill)": [{"reaction": "1/2 N₂(g) → N(surface)", "mean_from_the_starting_surface": {"r²SCAN+rVV10": 0.11, "RPBE": 0.57, "rev-vdW-DF2": 0.2, "HSE06": 0.33}, "methods_on_its_sign": "they agree", "mean_from_4_to_8_in_the_cell": {"r²SCAN+rVV10": 0.1, "RPBE": 0.66, "rev-vdW-DF2": 0.26, "HSE06": 0.33}}, {"reaction": "N(g) → N(surface)", "mean_from_the_starting_surface": {"r²SCAN+rVV10": -4.69, "RPBE": -4.49, "rev-vdW-DF2": -4.96, "HSE06": -4.57}, "methods_on_its_sign": "they agree"}, {"reaction": "NH₃(g) → N(surface) + 3/2 H₂(g)", "mean_from_the_starting_surface": {"r²SCAN+rVV10": 1.1, "RPBE": 1.37, "rev-vdW-DF2": 1.04, "HSE06": 1.44}, "methods_on_its_sign": "they agree"}], "taking_off_an_atom": {"about": "The energy to take one atom of the surface into the gas, alone or with ligands from within 5 Å. PET-MAD-S ranked up to 12 unlike atoms that have enough within that reach, mostly with only their own and the nearest others, and DFT relaxed what the easiest of those left behind. That had no further search, so each value is an upper bound on its reaction's energy in this cell. A lone atom was taken from a modified site. Bonds and moves are net changes, since a like atom can drop into the hole. Only these products were tried.", "from_this_surface": [{"leaves_as": "Ge(g)", "its_unpaired_electrons_in_r²SCAN+rVV10": 2, "energy_eV": {"r²SCAN+rVV10": 4.5, "RPBE": 3.67, "rev-vdW-DF2": 4.11, "HSE06": 4.21}, "methods_on_the_sign": "they agree", "bonds_cut": {"Ge–Ge": 3}, "atoms_tried": 10, "largest_move_of_the_rest_Å": 0.57}], "from_the_starting_surface": [{"leaves_as": "Ge(g)", "its_unpaired_electrons_in_r²SCAN+rVV10": 2, "energy_eV": {"r²SCAN+rVV10": 5.17, "RPBE": 4.04, "rev-vdW-DF2": 4.58, "HSE06": 4.93}, "methods_on_the_sign": "they agree", "bonds_cut": {"Ge–Ge": 3}, "atoms_tried": 4, "largest_move_of_the_rest_Å": 0.74}]}, "the_modified_layer": {"about": "All in r²SCAN+rVV10, as means over each group. For the surface's own atoms, two numbers are the values before and after the modification. Bonds are judged by distance. A back bond joins two of the starting surface's atoms, other than H and terminal groups, and counts as broken once it's 25% longer or another atom has gone into it. ICOHP (more negative for a stronger covalent bond, and not a bond energy) and the bond order ICOBI come from our DFT code's own, still provisional projection, and compare only between bonds of the same elements. Bader's charges are left out where their basins are in doubt. Löwdin's depend on the projection, and show only trends.", "added_atoms": [{"atoms": "7 N, bonded to 3 Ge, with at least one of those over 0.6 Å above it", "height_over_those_Å": 0.15, "Bader_charge_e": -1.55, "Löwdin_charge_e": -0.81, "N–Ge": {"length_Å": 1.888, "range_Å": [1.78, 2.03], "ICOHP_eV": -6.83, "ICOBI": 0.87}}, {"atoms": "1 N, bonded to 4 Ge, with at least one of those over 0.6 Å above it", "height_over_those_Å": -0.24, "Bader_charge_e": -1.56, "Löwdin_charge_e": -0.79, "N–Ge": {"length_Å": 2.023, "range_Å": [1.88, 2.33], "ICOHP_eV": -5.09, "ICOBI": 0.67}}], "lowest_and_highest_added_atom_over_the_starting_top_Å": [-2.13, 0.55], "mean_distance_to_the_nearest_like_added_atom_Å": {"N": 2.79}, "the_surface's_atoms": [{"atoms": "8 Ge, bonded to 1 N of the added atoms", "rise_Å": -0.01, "Bader_charge_e": [-0.02, 0.53], "change_of_Löwdin_charge_e": 0.36, "back_bonds_an_atom": {"before": 3.9, "kept": 2.4, "broken": 1.5, "new": {"Ge": 0.5}}, "kept_back_bonds": {"to": "Ge", "length_Å": [2.477, 2.48], "ICOHP_eV": [-4.97, -4.99], "ICOBI": [0.858, 0.821]}}, {"atoms": "1 Ge, bonded to 2 N of the added atoms", "rise_Å": 1.28, "Bader_charge_e": [0.1, 1.1], "change_of_Löwdin_charge_e": 0.73, "back_bonds_an_atom": {"before": 3.0, "kept": 0.0, "broken": 3.0}}, {"atoms": "4 Ge, bonded to 3 N of the added atoms", "rise_Å": 0.46, "Bader_charge_e": [0.0, 1.52], "change_of_Löwdin_charge_e": 0.92, "back_bonds_an_atom": {"before": 3.5, "kept": 0.5, "broken": 3.0, "new": {"Ge": 0.5}}, "kept_back_bonds": {"to": "Ge", "length_Å": [2.471, 2.46], "ICOHP_eV": [-4.88, -5.06], "ICOBI": [0.857, 0.764]}}, {"atoms": "1 lifted Ge, bonded to 3 N of the added atoms", "rise_Å": 1.63, "Bader_charge_e": [0.03, 1.08], "change_of_Löwdin_charge_e": 0.38, "back_bonds_an_atom": {"before": 3.0, "kept": 0.0, "broken": 3.0}}], "broken_back_bonds_in_the_cell": 17}, "levels_eV": {"about": "The edges are the highest filled and lowest empty levels on the mesh, from the vacuum over the top face. The whole slab's are often states of its untreated back, so the upper half's take only levels with a third or more of their weight above about the starting slab's middle, and can jump by 1 eV or more as a level crosses that share. They are a thin slab's, which may be surface states, and aren't the bulk's ionisation energy or electron affinity.", "edges": {"r²SCAN+rVV10": {"before": {"whole_slab": [-4.97, -4.65], "upper_half": [-4.97, -4.65]}, "after": {"whole_slab": [-5.13, -4.46], "upper_half": [-5.13, -4.46]}}, "HSE06": {"before": {"whole_slab": [-5.07, -4.41], "upper_half": [-5.07, -4.41]}, "after": {"whole_slab": [-5.25, -4.22], "upper_half": [-5.25, -4.22]}}}, "rise_of_the_vacuum_level_over_the_held_atoms'_potential": {"r²SCAN+rVV10": 0.07, "RPBE": 0.09, "rev-vdW-DF2": 0.11, "HSE06": 0.08}}, "other_structures": {"others_that_r²SCAN+rVV10_relaxed_to_within_0.01_to_0.2_eV_a_cell": 1, "some_with_other_sites_or_bonds (which needn't be the next lowest)": [{"r²SCAN+rVV10_energy_above_this_one_eV_a_cell": 0.06, "added_atoms": "4 N bonded to 3 Ge, with at least one of those over 0.6 Å above it; 2 N bonded to 3 Ge; 2 N bonded to 4 Ge, with at least one of those over 0.6 Å above it. Broken bonds of the surface's own: 16. New ones: 3."}, {"r²SCAN+rVV10_energy_above_this_one_eV_a_cell": 0.22, "added_atoms": "4 N bonded to 3 Ge, with at least one of those over 0.6 Å above it; 2 N bonded to 3 Ge; 2 N bonded to 4 Ge, with at least one of those over 0.6 Å above it. Broken bonds of the surface's own: 17. New ones: 4."}, {"r²SCAN+rVV10_energy_above_this_one_eV_a_cell": 0.22, "added_atoms": "4 N bonded to 3 Ge, with at least one of those over 0.6 Å above it; 2 N bonded to 3 Ge; 2 N bonded to 4 Ge, with at least one of those over 0.6 Å above it. Broken bonds of the surface's own: 17. New ones: 5."}]}, "structure": {"about": "Relaxed in r²SCAN+rVV10, in Cartesian Å, and without its 40 deepest atoms.", "cell": [[11.313, 0.0, 0.0], [0.0, 11.313, 0.0], [0.0, 0.0, 29.0]], "added": ["N 5.78 4.21 12.23", "N 6.14 1.49 11.83", "N 7.11 9.57 11.82", "N 4.30 8.63 11.32", "N 6.42 6.44 11.04", "N 8.23 3.65 10.89", "N 7.56 0.69 9.86", "N 4.26 4.49 9.54"], "others": ["Ge 5.15 2.55 12.96", "Ge 9.28 6.76 12.88", "Ge 5.91 8.20 12.47", "Ge 7.49 5.05 11.95", "Ge 3.17 7.25 11.32", "Ge 10.76 5.83 11.23", "Ge 8.65 8.73 11.11", "Ge 4.85 5.36 11.10", "Ge 6.40 11.10 11.02", "Ge 0.85 0.83 10.49", "Ge 6.97 2.38 10.41", "Ge 4.46 9.99 9.98", "Ge 10.35 10.19 9.96", "Ge 1.26 6.83 9.92", "Ge 9.74 4.11 9.87", "Ge 7.31 7.28 9.61", "Ge 2.64 11.31 8.86", "Ge 11.28 2.52 8.76", "Ge 5.40 3.20 8.71", "Ge 2.93 5.46 8.57", "Ge 8.58 11.20 8.55", "Ge 0.06 8.50 8.52", "Ge 5.65 8.56 8.40", "Ge 8.58 5.66 8.36", "Ge 4.16 1.44 7.40", "Ge 1.34 4.07 7.29", "Ge 1.51 9.91 7.17", "Ge 4.19 7.06 7.15", "Ge 9.85 1.42 7.14", "Ge 7.00 4.26 7.13", "Ge 7.11 9.93 7.07", "Ge 9.98 7.11 7.06"]}, "run_times": ["r²SCAN+rVV10 relaxation of the starting surface in our DFT code, with other functionals' single points (72 atoms): 644 s on 16 vCPUs (AMD EPYC).", "r²SCAN+rVV10 relaxations of a gas in our DFT code, with other functionals' single points, 5 runs (1 to 4 atoms): 29 to 365 s each on 8 vCPUs (AMD EPYC, Intel Xeon).", "relaxations with the treatment undone, on the learned potential PET-MAD-S (1.6): 36 s on 16 vCPUs (Intel Xeon Platinum 8259CL).", "r²SCAN+rVV10 relaxations of the surfaces that products leave behind, in our DFT code, with other functionals' single points, 2 runs (71 to 79 atoms): 2,861 to 4,453 s each on 16 vCPUs (AMD EPYC, AMD EPYC 9755).", "HSE06 single points in our DFT code, from r²SCAN+rVV10's states (71 atoms): 132 s on one H200.", "basin hopping on the learned potentials PET-MAD-XS and PET-MAD-S (1.6), 4 runs (80 atoms): 955 to 1,901 s each on 16 vCPUs (AMD EPYC, Intel Xeon).", "random changes to structures, with no calculation, 2 runs: 5 to 6 s each on 4 vCPUs (AMD EPYC).", "relaxations with a learned potential, and not DFT, 6 runs (80 atoms): 1 to 15 s each on one shared H100.", "r²SCAN+rVV10 relaxations of a coverage's candidates in our DFT code, with other functionals' single points, 2 runs (80 atoms): 1,294 to 6,178 s each on 16 vCPUs (AMD EPYC, Intel Xeon 6975P-C).", "HSE06 single points in our DFT code, from r²SCAN+rVV10's states (80 atoms): 96 s on one H100."]}